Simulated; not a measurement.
{"series": "Guests making the same hops into vacancies of amorphous NbN, in which only the guest changes", "guest": "Ta", "host": "amorphous NbN", "what": "One Ta atom on a site of Nb, hopping into a vacancy of that site's element beside it. A real glass needn't diffuse by vacancies, which can close up, above all when it's warm.", "method": "Plane-wave PAW DFT in our DFT code, in neutral cells at the host's own lattice, with a Gaussian smearing of 0.1 eV and no vibrational terms. r²SCAN relaxed the atoms to about 0.025 eV/Å, and ran climbing-image elastic bands to 0.06, at the one k-point (¼, ¼, ¼) and without the program's default test that a top has only one unstable direction. Its energies are single points with a search for lower electronic states, on a shifted 2×2×2 mesh, with a smooth cutoff centred on 510 eV, and are extrapolated to no smearing. PBEsol and RPBE have the same structures, scaled to the host's volume in that functional, with no relaxation or search of their own, so a very low barrier can come out negative. They start from r²SCAN's state, or for a foreign guest from V to Ni afresh, with a moment on it.", "search": "The learned potential PET-MAD-S 1.6 tried 24 random vacancies, each with up to three of its nearest like atoms. 23 stayed open at both ends of a hop with a barrier, and each took its easiest such hop. r²SCAN ran 12 of them for the host's own atom, and these are among those that it confirmed. So they aren't a fair sample of all its sites, and probably favour that atom over a guest. A guest starts from that atom's band. The potential also relaxed three bowed paths for it, and r²SCAN ran the lowest that went another way, if that was about as low. Other neighbours' hops, and the vacancy's way back round the guest, weren't tried.", "definitions": "The substitution energy is that of exchanging a host atom for the guest, with both elements as reservoirs. It and the binding count from any lower state to which the host relaxed once its atom was put back (host_settled_by_eV). A vacancy's formation energy is against its own element too. The binding is positive where the guest makes the vacancy cheaper to form. The barrier is the path's top over its start. The activation over the host's own atom is the guest's barrier, less that atom's on the same hop and less the binding. An element's reference is its crystal, relaxed in each functional: body-centred cubic Ta; body-centred cubic Nb. A rate is (kT/h) exp(−barrier/kT), with that prefactor assumed, for a guest that is already at the start. It ignores the hop back, and so is no rate of diffusion. Neighbours lie within 0.45 Å of the sum of the two covalent radii. Charges and volumes are Bader's, and are null where the program warned of unstable basins at or beside the guest, and for Be, whose charges proved erratic. Moments are Hirshfeld's, and in a host that is otherwise no magnet a small one on the cell alone may be an artefact. atoms_near lists those within 3.6 Å of the guest, by their x, y and z from it in Å. band is at the one k-point, and gives each image's distance of the guest from its start in Å, and its energy in eV. Of the other bands, an unfinished one was usually stopped as too high, so its top is no saddle, and one to no well ends under 0.05 eV below its top. band's_warnings are the program's own codes. estimated_change_at_a_relaxed_volume_eV comes from the pressures and the bulk modulus, and isn't included in any value.", "lab_check": "This sort of host hasn't been checked. In metallic glasses, changes between guests in the main method's mean activation over the host's own atom missed those in measured activation energies of diffusion by 105% of their size.", "known_errors": "Sites differ, and one guest's barriers in one host scatter by a median 60% of their mean. A missed path leaves a barrier too high. Twice as many bowed paths from another seed moved 48 barriers by a mean of 0.000 eV (0.0% of their mean size). Going from the one k-point to the mesh moved 1309 barriers of voids and vacancies by a mean of 0.05 eV (5% of their mean size), and a 3×3×3 mesh then moved 16 voids' barriers by a mean of 0.02 eV (1% of their mean size). VASP's r²SCAN, on the same structures, differed from 23 barriers by a mean of 0.005 eV (0.5% of their mean size). The test of a top's order left 13 voids' barriers unchanged, 12 of them in metallic glasses. Three more, in trial cells of nitrides, gave no comparison, as the repeat found a lower start. No larger cell was tried.", "the_host": {"cells": "3 periodic cells with no surface, chosen from four or five for a low energy and no strong Bragg peak, though so small a cell can be partly ordered or demixed. Learned potentials quenched them from the melt (NEP89, under 1 GPa, at about 100 K/ps; PET-MAD-S 1.6 at about 200 K/ps), with springs to keep hot anions from pairing. The learned PET-MAD-S 1.6 annealed each briefly and kept whichever of 500 or more local disturbances, swaps of unlike atoms among them, lowered it, and r²SCAN relaxed it to about zero stress. Such a glass can still settle further, and a deposited film can be more porous, less pure or crystalline.", "atoms_in_a_cell": {"N": 56, "Nb": 56}, "in_r²SCAN_without_spin": {"density_g_cm3": 7.47, "one_cell's_rough_bulk_modulus_GPa": 240, "states_at_the_Fermi_level_per_eV_and_atom": 0.36, "mean_Bader_charges_e": {"N": -1.64, "Nb": 1.64}}}, "over_the_hops": {"on_Nb_sites": {"substitution_energy_eV": {"count": 4, "mean": {"r²SCAN": 0.11, "PBEsol": 0.07, "RPBE": 0.1}, "r²SCAN's_range": [0.0, 0.19], "r²SCAN's_standard_error": 0.04, "methods'_agreement_beyond_0.05_eV": {"on_each_member's_sign": {"agree": 2, "disagree": 0, "too_close_to_tell": 2}, "on_each_pair's_order": {"agree": 3, "disagree": 0, "too_close_to_tell": 3}}}, "binding_to_the_vacancy_eV": {"count": 4, "mean": {"r²SCAN": 0.07, "PBEsol": 0.04, "RPBE": 0.06}, "r²SCAN's_range": [0.01, 0.11], "r²SCAN's_standard_error": 0.02, "methods'_agreement_beyond_0.05_eV": {"on_each_member's_sign": {"agree": 2, "disagree": 0, "too_close_to_tell": 2}, "on_each_pair's_order": {"agree": 2, "disagree": 0, "too_close_to_tell": 4}}}, "barrier_eV": {"count": 4, "mean": {"r²SCAN": 1.46, "PBEsol": 1.6, "RPBE": 1.49}, "r²SCAN's_range": [0.44, 2.6], "r²SCAN's_standard_error": 0.54, "methods'_agreement_beyond_0.05_eV": {"on_each_member's_sign": {"agree": 4, "disagree": 0}, "on_each_pair's_order": {"agree": 6, "disagree": 0}}}, "activation_over_the_host's_own_atom_eV": {"count": 4, "mean": {"r²SCAN": -0.02, "PBEsol": 0.02, "RPBE": -0.01}, "r²SCAN's_range": [-0.19, 0.15], "r²SCAN's_standard_error": 0.08, "methods'_agreement_beyond_0.05_eV": {"on_each_member's_sign": {"agree": 3, "disagree": 0, "too_close_to_tell": 1}, "on_each_pair's_order": {"agree": 6, "disagree": 0}}}}}, "hops": [{"hop": 1, "cell": 1, "between_sites_of": "Nb", "barrier_eV": {"r²SCAN": 2.16, "PBEsol": 2.26, "RPBE": 2.2}, "end_over_start_eV": {"r²SCAN": 0.39, "PBEsol": 0.35, "RPBE": 0.36}, "substitution_energy_eV": {"r²SCAN": 0.0, "PBEsol": -0.01, "RPBE": 0.0}, "binding_to_the_vacancy_eV": {"r²SCAN": 0.01, "PBEsol": -0.02, "RPBE": -0.02}, "activation_over_the_host's_own_atom_eV": {"r²SCAN": 0.15, "PBEsol": 0.19, "RPBE": 0.14}, "barrier_of_the_host's_own_atom_eV": {"r²SCAN": 2.01, "PBEsol": 2.09, "RPBE": 2.08}, "vacancy's_formation_energy_with_no_guest_eV": {"r²SCAN": 2.14, "PBEsol": 2.45, "RPBE": 1.7}, "log10_of_the_hop's_rate_per_s": {"100 °C": {"r²SCAN": -16.3, "PBEsol": -17.7, "RPBE": -16.8, "spread": 1.4}, "400 °C": {"r²SCAN": -3.0, "PBEsol": -3.8, "RPBE": -3.3, "spread": 0.8}}, "in_r²SCAN": {"with_no_vacancy": {"distance_from_the_site_Å": 0.0, "neighbours": {"N": {"count": 5, "shortest_Å": 2.15, "mean_Å": 2.18}, "Nb": {"count": 11, "shortest_Å": 2.85, "mean_Å": 3.12}}, "charge_e": 1.62, "volume_Å³": 12.7, "moment_μB": 0.0}, "at_the_start": {"neighbours": {"N": {"count": 5, "shortest_Å": 2.04, "mean_Å": 2.16}, "Nb": {"count": 10, "shortest_Å": 2.91, "mean_Å": 3.16}}, "charge_e": 1.82, "volume_Å³": 12.8, "moment_μB": 0.0, "atoms_near": "N 1.22 0.88 1.38; N -0.39 1.96 -0.75; N -0.69 -1.03 1.74; N 0.87 -1.87 -0.72; N -0.82 -0.27 -2.11; Nb -2.15 1.89 0.51; Nb -2.63 -0.98 0.78; Nb -0.48 0.92 2.80; Nb 1.33 -0.94 -2.54; Nb -0.11 -2.92 0.91; Nb -1.32 -2.24 -1.70; Nb 1.06 2.93 0.60; Nb 1.08 1.92 -2.39; N -3.21 0.48 -0.84; Nb -1.92 1.72 -2.31"}, "at_the_top": {"neighbours": {"N": {"count": 6, "shortest_Å": 2.01, "mean_Å": 2.29}, "Nb": {"count": 8, "shortest_Å": 2.68, "mean_Å": 3.31}}, "charge_e": 2.19, "volume_Å³": 12.3, "moment_μB": 0.0, "atoms_near": "N 0.08 0.63 1.91; N -0.22 -2.07 -0.26; N -1.48 1.49 -0.29; N 1.43 0.04 -1.59; N 1.31 2.14 -0.26; Nb -0.15 1.74 -2.04; N -1.94 -0.58 -2.00; Nb -0.19 2.68 1.11; Nb 0.05 -1.20 -2.68; N 2.93 -1.33 0.36; Nb 1.52 -2.81 0.55; N -1.94 -1.31 2.31"}, "moving_most_across_the_top": "the guest", "at_the_end": {"neighbours": {"N": {"count": 5, "shortest_Å": 2.02, "mean_Å": 2.09}, "Nb": {"count": 10, "shortest_Å": 3.03, "mean_Å": 3.17}}, "charge_e": 2.0, "volume_Å³": 12.4, "moment_μB": 0.0}, "jump_Å": 2.88, "neighbours_left_behind": 10, "other_atoms_that_moved_over_1_Å": [], "band": [[0.0, 0.0], [0.0, 0.04], [0.2, 0.57], [0.9, 1.87], [1.4, 2.25], [1.8, 1.84], [2.2, 0.93], [2.6, 0.48], [2.7, 0.53], [2.9, 0.48], [2.9, 0.45]], "moved_with_spin": false, "rise_in_the_cell's_pressure_from_start_to_top_GPa": -0.29, "estimated_change_at_a_relaxed_volume_eV": {"barrier": -0.01}}}, {"hop": 2, "cell": 1, "between_sites_of": "Nb", "barrier_eV": {"r²SCAN": 0.66, "PBEsol": 0.81, "RPBE": 0.81}, "end_over_start_eV": {"r²SCAN": -0.77, "PBEsol": -0.78, "RPBE": -0.71}, "substitution_energy_eV": {"r²SCAN": 0.14, "PBEsol": 0.12, "RPBE": 0.14}, "binding_to_the_vacancy_eV": {"r²SCAN": 0.09, "PBEsol": 0.06, "RPBE": 0.07}, "activation_over_the_host's_own_atom_eV": {"r²SCAN": -0.19, "PBEsol": -0.15, "RPBE": -0.16}, "barrier_of_the_host's_own_atom_eV": {"r²SCAN": 0.76, "PBEsol": 0.9, "RPBE": 0.91}, "vacancy's_formation_energy_with_no_guest_eV": {"r²SCAN": 1.62, "PBEsol": 2.1, "RPBE": 1.29}, "log10_of_the_hop's_rate_per_s": {"100 °C": {"r²SCAN": 4.0, "PBEsol": 1.9, "RPBE": 1.9, "spread": 2.1}, "400 °C": {"r²SCAN": 8.2, "PBEsol": 7.1, "RPBE": 7.0, "spread": 1.2}}, "in_r²SCAN": {"with_no_vacancy": {"distance_from_the_site_Å": 0.0, "neighbours": {"N": {"count": 6, "shortest_Å": 2.09, "mean_Å": 2.27}, "Nb": {"count": 10, "shortest_Å": 2.8, "mean_Å": 3.06}}, "charge_e": 1.68, "volume_Å³": 12.7, "moment_μB": 0.0}, "at_the_start": {"neighbours": {"N": {"count": 5, "shortest_Å": 2.04, "mean_Å": 2.18}, "Nb": {"count": 9, "shortest_Å": 2.87, "mean_Å": 3.08}}, "charge_e": 1.77, "volume_Å³": 12.9, "moment_μB": 0.0, "atoms_near": "N -1.17 -0.10 -1.67; N -1.74 -0.28 1.07; N 0.65 1.93 -0.40; N 2.11 0.14 0.88; N 1.62 -0.35 -1.77; Nb 2.25 -1.78 -0.09; N 0.58 -2.45 1.53; Nb 0.39 1.61 -2.45; Nb 0.04 -1.92 -2.32; Nb -1.16 1.19 2.53; Nb 1.32 -0.78 2.63; Nb 1.53 2.11 1.64; Nb -2.64 -1.47 -0.59; Nb 2.83 1.26 -0.82; N -1.49 2.69 0.99; Nb -1.35 -1.78 2.59"}, "at_the_top": {"neighbours": {"N": {"count": 5, "shortest_Å": 2.0, "mean_Å": 2.18}, "Nb": {"count": 12, "shortest_Å": 2.81, "mean_Å": 3.37}}, "charge_e": 2.04, "volume_Å³": 12.5, "moment_μB": 0.0, "atoms_near": "N -0.63 -0.70 -1.77; N -1.28 -1.07 1.11; N -0.95 1.70 0.68; N 1.42 1.42 -0.60; N 2.58 -0.56 0.70; Nb -0.70 0.70 2.63; Nb 0.97 0.92 -2.61; Nb 2.14 1.41 1.56; Nb -2.10 -2.17 -0.65; N 2.21 -1.07 -2.00; Nb 0.06 3.22 -0.74; Nb 1.76 -1.42 2.42; N -3.42 -0.54 -0.54; N -0.55 2.38 -2.53; Nb 3.39 0.47 -0.94"}, "moving_most_across_the_top": "the guest", "at_the_end": {"neighbours": {"N": {"count": 7, "shortest_Å": 2.07, "mean_Å": 2.23}, "Nb": {"count": 9, "shortest_Å": 2.89, "mean_Å": 3.12}}, "charge_e": 2.33, "volume_Å³": 10.4, "moment_μB": 0.0}, "jump_Å": 2.75, "neighbours_left_behind": 9, "other_atoms_that_moved_over_1_Å": [], "band": [[0.0, 0.0], [0.3, 0.2], [0.9], [1.4, 0.48], [1.6, 0.27], [1.9, 0.06], [2.3, -0.23], [2.5, -0.3], [2.6, -0.47], [2.8, -0.66]], "moved_with_spin": false, "rise_in_the_cell's_pressure_from_start_to_top_GPa": -0.25, "estimated_change_at_a_relaxed_volume_eV": {"barrier": -0.01}}}, {"hop": 3, "cell": 2, "between_sites_of": "Nb", "barrier_eV": {"r²SCAN": 2.6, "PBEsol": 2.75, "RPBE": 2.43}, "end_over_start_eV": {"r²SCAN": 1.27, "PBEsol": 1.53, "RPBE": 1.31}, "substitution_energy_eV": {"r²SCAN": 0.19, "PBEsol": 0.15, "RPBE": 0.17}, "binding_to_the_vacancy_eV": {"r²SCAN": 0.11, "PBEsol": 0.1, "RPBE": 0.1}, "activation_over_the_host's_own_atom_eV": {"r²SCAN": 0.06, "PBEsol": 0.07, "RPBE": 0.06}, "barrier_of_the_host's_own_atom_eV": {"r²SCAN": 2.43, "PBEsol": 2.58, "RPBE": 2.27}, "vacancy's_formation_energy_with_no_guest_eV": {"r²SCAN": 0.37, "PBEsol": 0.47, "RPBE": -0.12}, "log10_of_the_hop's_rate_per_s": {"100 °C": {"r²SCAN": -22.2, "PBEsol": -24.2, "RPBE": -20.0, "spread": 4.2}, "400 °C": {"r²SCAN": -6.3, "PBEsol": -7.4, "RPBE": -5.1, "spread": 2.3}}, "in_r²SCAN": {"with_no_vacancy": {"distance_from_the_site_Å": 0.0, "neighbours": {"N": {"count": 6, "shortest_Å": 2.12, "mean_Å": 2.25}, "Nb": {"count": 13, "shortest_Å": 2.73, "mean_Å": 3.32}}, "charge_e": 1.97, "volume_Å³": 12.3, "moment_μB": 0.0}, "at_the_start": {"neighbours": {"N": {"count": 5, "shortest_Å": 2.04, "mean_Å": 2.15}, "Nb": {"count": 12, "shortest_Å": 3.02, "mean_Å": 3.37}}, "charge_e": 2.12, "volume_Å³": 12.9, "moment_μB": 0.0, "atoms_near": "N 1.37 1.25 -0.85; N 0.72 -1.95 -0.15; N -1.78 -0.88 -0.79; N -1.43 1.09 1.23; N 1.34 0.18 1.87; N -1.10 -1.77 1.99; Nb -0.70 -2.48 -1.57; Nb 2.44 -1.57 1.25; Nb 0.70 1.09 -2.89; Nb 2.50 1.82 0.99; Nb 0.06 1.67 2.79; Nb -3.19 0.71 -0.11; Nb -2.00 0.23 -2.66; Nb 3.24 0.04 -1.23; Nb 0.45 -1.19 3.31; Nb -2.76 -2.22 0.64"}, "at_the_top": {"neighbours": {"N": {"count": 4, "shortest_Å": 1.99, "mean_Å": 2.2}, "Nb": {"count": 9, "shortest_Å": 2.96, "mean_Å": 3.3}}, "charge_e": 1.95, "volume_Å³": 14.7, "moment_μB": 0.0, "atoms_near": "N 1.88 -0.26 -0.59; N -1.55 0.61 -1.09; N -1.12 -0.35 1.64; N -1.49 -2.33 -0.45; Nb 1.15 -0.30 -2.71; Nb -1.55 -1.15 -2.30; Nb -2.91 -0.75 0.23; N 0.92 1.88 -2.19; N -1.22 2.62 1.02; Nb 2.87 0.40 1.28; Nb 0.51 0.25 3.16; N 1.93 -1.24 2.33; N 1.62 1.89 2.20; Nb -2.69 2.13 -0.42; Nb 2.89 1.48 -1.49"}, "moving_most_across_the_top": "the guest", "at_the_end": {"neighbours": {"N": {"count": 6, "shortest_Å": 2.09, "mean_Å": 2.17}, "Nb": {"count": 10, "shortest_Å": 3.03, "mean_Å": 3.29}}, "charge_e": 2.37, "volume_Å³": 11.3, "moment_μB": 0.0}, "jump_Å": 2.27, "neighbours_left_behind": 10, "other_atoms_that_moved_over_1_Å": [], "band": [[0.0, 0.0], [0.0, 0.36], [0.5, 1.1], [1.0, 1.42], [1.5, 2.5], [2.1, 1.56], [2.2, 1.18], [2.2, 1.16], [2.3, 1.14]], "moved_with_spin": false, "rise_in_the_cell's_pressure_from_start_to_top_GPa": 0.78, "estimated_change_at_a_relaxed_volume_eV": {"barrier": 0.01}}}, {"hop": 4, "cell": 3, "between_sites_of": "Nb", "barrier_eV": {"r²SCAN": 0.44, "PBEsol": 0.56, "RPBE": 0.49}, "end_over_start_eV": {"r²SCAN": -0.25, "PBEsol": -0.05, "RPBE": -0.13}, "substitution_energy_eV": {"r²SCAN": 0.11, "PBEsol": 0.03, "RPBE": 0.09}, "binding_to_the_vacancy_eV": {"r²SCAN": 0.08, "PBEsol": 0.01, "RPBE": 0.08}, "activation_over_the_host's_own_atom_eV": {"r²SCAN": -0.11, "PBEsol": -0.03, "RPBE": -0.1}, "barrier_of_the_host's_own_atom_eV": {"r²SCAN": 0.47, "PBEsol": 0.57, "RPBE": 0.51}, "vacancy's_formation_energy_with_no_guest_eV": {"r²SCAN": 1.53, "PBEsol": 1.88, "RPBE": 1.11}, "log10_of_the_hop's_rate_per_s": {"100 °C": {"r²SCAN": 6.9, "PBEsol": 5.3, "RPBE": 6.2, "spread": 1.6}, "400 °C": {"r²SCAN": 9.8, "PBEsol": 8.9, "RPBE": 9.4, "spread": 0.9}}, "in_r²SCAN": {"with_no_vacancy": {"distance_from_the_site_Å": 0.0, "neighbours": {"N": {"count": 5, "shortest_Å": 2.11, "mean_Å": 2.17}, "Nb": {"count": 9, "shortest_Å": 2.81, "mean_Å": 3.09}}, "charge_e": 1.7, "volume_Å³": 13.1, "moment_μB": 0.0}, "at_the_start": {"neighbours": {"N": {"count": 5, "shortest_Å": 2.02, "mean_Å": 2.14}, "Nb": {"count": 8, "shortest_Å": 2.83, "mean_Å": 3.14}}, "charge_e": 1.99, "volume_Å³": 12.4, "moment_μB": 0.0, "atoms_near": "N 0.88 0.08 -1.82; N -0.03 1.44 1.60; N 1.59 -1.14 0.90; N -1.83 1.04 -0.54; N -1.10 -1.48 1.16; Nb 1.39 0.13 2.47; Nb -2.76 -0.28 0.82; Nb -0.91 1.38 -2.38; Nb 0.03 -1.50 -2.69; N 2.28 2.16 0.35; Nb -1.91 -2.47 -0.71; Nb 0.53 -2.87 1.37; Nb -1.51 2.78 0.65"}, "at_the_top": {"neighbours": {"N": {"count": 5, "shortest_Å": 1.98, "mean_Å": 2.19}, "Nb": {"count": 9, "shortest_Å": 2.79, "mean_Å": 3.28}}, "charge_e": 1.99, "volume_Å³": 12.8, "moment_μB": 0.0, "atoms_near": "N 1.36 1.39 0.39; N 0.09 -0.75 -1.86; N -1.08 0.53 1.66; N 0.60 -1.82 0.96; N -2.72 0.32 -0.48; Nb 0.35 -0.74 2.67; Nb 0.26 2.79 -0.82; Nb -1.71 0.65 -2.31; Nb -2.34 2.06 0.70; Nb 0.26 2.22 2.33; Nb 1.30 1.13 -3.01; N -2.16 -2.41 1.25; Nb -0.94 -2.25 -2.62"}, "moving_most_across_the_top": "the guest", "at_the_end": {"neighbours": {"N": {"count": 4, "shortest_Å": 1.99, "mean_Å": 2.07}, "Nb": {"count": 9, "shortest_Å": 2.83, "mean_Å": 3.26}}, "charge_e": 1.89, "volume_Å³": 13.5, "moment_μB": 0.0}, "jump_Å": 2.49, "neighbours_left_behind": 8, "other_atoms_that_moved_over_1_Å": [], "band": [[0.0, 0.0], [0.4, 0.23], [0.7, 0.41], [1.0, 0.26], [1.2, 0.42], [1.5, 0.21], [1.8, 0.28], [2.2, 0.14], [2.5, -0.28]], "moved_with_spin": false, "rise_in_the_cell's_pressure_from_start_to_top_GPa": 0.15, "estimated_change_at_a_relaxed_volume_eV": {"barrier": 0.0}}}], "run_times": ["r²SCAN relaxations and elastic bands in our DFT code, for a hop into a vacancy, 3 runs (111 atoms): 34 to 56 s each on one H200.", "searches for lower electronic states, and single points in r²SCAN, PBEsol and RPBE, in our DFT code, 7 runs (111 to 112 atoms): 28 to 86 s each on one H200.", "a search for paths on the learned potential PET-MAD-S 1.6, 4 runs (111 atoms): 419 to 926 s each on 4 vCPUs (AMD EPYC, Intel Xeon).", "r²SCAN relaxations and elastic bands in our DFT code, for a hop into a vacancy, 5 runs (111 atoms): 25 to 41 s each on one H100.", "searches for lower electronic states, and single points in r²SCAN, PBEsol and RPBE, in our DFT code, 8 runs (111 to 112 atoms): 31 to 91 s each on one H100.", "r²SCAN relaxations in our DFT code, of a guest on the host's site, 4 runs (112 atoms): 63 to 155 s each on 8 vCPUs (AMD EPYC, Intel Xeon).", "r²SCAN relaxation of an element's crystal in our DFT code, 2 runs (1 atoms): 9 to 11 s each on 8 vCPUs (AMD EPYC).", "PBEsol relaxation of an element's crystal in our DFT code, 2 runs (1 atoms): 7 to 8 s each on 8 vCPUs (AMD EPYC).", "RPBE relaxation of an element's crystal in our DFT code, 2 runs (1 atoms): 6 to 9 s each on 8 vCPUs (AMD EPYC)."]}